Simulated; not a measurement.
{"formula": "La5Sb2NSe", "space_group": "P4/mmm", "property": "electric field gradients and quadrupole couplings", "method": {"name": "r²SCAN+rVV10", "program": "dft", "known_error": "In our tests on 74 crystals, 83 quadrupole couplings of various elements lay typically 10% from the measured ones, and within 25% four times in five, though small ones can be far off."}, "notes": ["The gradients are for atoms at rest. Vzz is the tensor's principal value of largest size. A coupling is the size of eQVzz/h, for the isotope's tabulated quadrupole moment Q (Stone, IAEA, INDC(NDS)-0833, 2021). A site's number counts its element's sites in the structure's order.", "Spin–orbit coupling is left out, which can move the gradients at and beside Sb. In our tests it moved some heavy elements' by next to nothing, and Bi's in Bi₂Se₃ by over half."], "caution": "Some of these results are doubtful; see the notes after them.", "values": {"sites": {"La1": {"Vzz_1e21_V_per_m2": -13.5, "asymmetry": 0.0, "isotope": "139La", "quadrupole_coupling_size_MHz": 67.1, "highest_NQR_line_MHz": 14.4}, "La2": {"Vzz_1e21_V_per_m2": -41.6, "asymmetry": 0.39, "isotope": "139La", "quadrupole_coupling_size_MHz": 207, "highest_NQR_line_MHz": 43.7}, "La3": {"Vzz_1e21_V_per_m2": -5.66, "asymmetry": 0.0, "isotope": "139La", "quadrupole_coupling_size_MHz": 28.2, "highest_NQR_line_MHz": 6.04}, "Sb": {"Vzz_1e21_V_per_m2": -0.39, "asymmetry": 0.0, "Vzz_axis": "along c (towards a neighbouring La)", "isotope": "121Sb", "quadrupole_coupling_size_MHz": 5.15, "highest_NQR_line_MHz": 1.55}, "N": {"Vzz_1e21_V_per_m2": 6.06, "asymmetry": 0.0, "isotope": "14N", "quadrupole_coupling_size_MHz": 2.99, "highest_NQR_line_MHz": 2.24}, "Se": {"Vzz_1e21_V_per_m2": -12.7, "asymmetry": 0.0}}}, "structure": {"cell": {"a": 4.762, "c": 11.742}, "sites": [["La", "1a", 0, 0, 0], ["La", "2e", 0, 0.5, 0.5], ["La", "2h", 0.5, 0.5, 0.2483], ["Sb", "2g", 0, 0, 0.2847], ["N", "1d", 0.5, 0.5, 0.5], ["Se", "1c", 0.5, 0.5, 0]], "relaxed_in": "r²SCAN+rVV10", "starting_structure": "a calculated one from the Alexandria database"}, "ground_state": {"method": "r²SCAN+rVV10", "program": "dft", "energy_above_hull_meV_per_atom": 113, "magnetic_order": "none"}, "notes_on_the_results": {"notes": ["At Sb, a coarser mesh of k-points changes the gradient by 12%.", "By Löwdin's projections, Sb's p orbital along the axis of Vzz holds 1.28 electrons, and the two across it 1.28 each on average. These counts move charge from anions to cations, so they compare only between sites with like neighbours, and to about 0.03 electron. In our tests an imbalance of under 0.2 electron followed the gradient poorly.", "At La1, La2, La3, N and Se, a coarser mesh of k-points may change the gradient by up to a quarter, or by 0.04 × 10²¹ V/m² where it is small."]}, "run_times": {"this_property": ["r²SCAN+rVV10 single point with electric field gradients, 2 runs (9 atoms): 12 s (726 k-points) and 28 s (1,440 k-points) on 16 vCPUs.", "r²SCAN+rVV10 single point (9 atoms, 384 k-points): 59 s on 4 vCPUs (Intel Xeon).", "Together these used 15 vCPU-minutes."]}}